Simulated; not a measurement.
{"formula": "Ag2HgSiS4", "space_group": "I-42m", "property": "Seebeck coefficient against doping and temperature", "of": {"carriers": "electrons"}, "method": {"name": "Boltzmann equation at a constant relaxation time, on r²SCAN's bands with spin–orbit coupling", "program": "The DFT code and BoltzTraP2 26.3.1", "known_error": "In our tests on 18 doped crystals with gaps under 1 eV in r²SCAN, it missed 76 measured coefficients by 24 μV/K in the median, and nine in ten by under 100."}, "notes": ["BoltzTraP2 interpolated the bands from 156 k-points that symmetry leaves distinct, and misses further points near the edges by about 1 meV.", "Each mass is that of one parabolic band with as many electrons and the same conductivity or Seebeck coefficient. Those are of the electrons alone, and count the undoped crystal's own among them.", "The values without an axis are for grains of all orientations side by side.", "While one sign of carrier conducts, the coefficient depends on how the relaxation time changes with energy, and not on its length. The second set of values has scattering in proportion to the density of states, which in doped crystals missed measurements by more, nearly always falling short, and sometimes had the wrong sign.", "Doping only moves the Fermi level in the static crystal's bands, which is crude at 10²¹ per cm³. Phonon drag and polarons are left out, and whether the crystal can be so doped or so heated isn't calculated.", "The remaining notes are on the crystal's structure and ground state.", "r²SCAN puts Cu's and Ag's filled d levels too high, so such a compound's gap is typically 0.6 to 1.1 eV too narrow, and can close."], "caution": "Some of these results are doubtful; see the notes after them.", "structure": {"cell": {"a": 5.567, "c": 11.573}, "sites": [["Ag", "4d", 0, 0.5, 0.25], ["Hg", "2a", 0, 0, 0], ["Si", "2b", 0, 0, 0.5], ["S", "8i", 0.2155, 0.2155, 0.3873]], "relaxed_in": "r²SCAN", "starting_structure": "a calculated one, made by putting other elements into a structure from the Materials Project or the Crystallography Open Database and relaxing it with the learned potential PET-OMat"}, "values": {"net_doping_per_cm3": [1e+18, 1e+19, 1e+20, 1e+21], "seebeck_coefficient_microvolt_per_K": {"300 K": [-288, -119, -34, null], "600 K": [-383, -196, -73, null], "900 K": [-395, -255, -117, null]}, "seebeck_coefficient_with_scattering_by_density_of_states_microvolt_per_K": {"300 K": [-235, -77, -10, null], "600 K": [-322, -140, -21, null], "900 K": [-359, -185, -37, null]}, "seebeck_coefficient_by_axis_microvolt_per_K": {"a": {"300 K": [-289, -119, -35, null], "600 K": [-384, -198, -75, null], "900 K": [-391, -258, -122, null]}, "c": {"300 K": [-287, -117, -31, null], "600 K": [-379, -192, -62, null], "900 K": [-409, -244, -94, null]}}, "conductivity_over_relaxation_time_1e18_per_ohm_m_s": {"300 K": [0.13, 1.3, 9.4, null], "600 K": [0.12, 1.2, 9.1, null], "900 K": [0.14, 1.1, 8.7, null]}, "conductivity_over_relaxation_time_by_axis_1e18_per_ohm_m_s": {"a": {"300 K": [0.16, 1.5, 11, null], "600 K": [0.14, 1.4, 11, null], "900 K": [0.16, 1.3, 10, null]}, "c": {"300 K": [0.093, 0.86, 5.9, null], "600 K": [0.083, 0.79, 5.7, null], "900 K": [0.088, 0.7, 5.2, null]}}, "undoped_seebeck_coefficient_microvolt_per_K": {"600 K": -457, "900 K": -322}, "undoped_seebeck_coefficient_with_scattering_by_density_of_states_microvolt_per_K": {"600 K": -652, "900 K": -428}, "undoped_seebeck_coefficient_by_axis_microvolt_per_K": {"a": {"600 K": -402, "900 K": -295}, "c": {"600 K": -682, "900 K": -430}}, "undoped_conductivity_over_relaxation_time_1e18_per_ohm_m_s": {"600 K": 0.0028, "900 K": 0.065}, "undoped_conductivity_over_relaxation_time_by_axis_1e18_per_ohm_m_s": {"a": {"600 K": 0.0034, "900 K": 0.078}, "c": {"600 K": 0.0016, "900 K": 0.038}}, "undoped_carriers_of_each_sign_per_cm3": {"600 K": 1.9e+16, "900 K": 5e+17}, "fermi_level_above_the_conduction_band_bottom_eV": {"300 K": [-0.02, 0.07, 0.31, null], "600 K": [-0.1, 0.04, 0.3, null], "900 K": [-0.19, -0.01, 0.27, null]}, "conductivity_mass_in_electron_masses": {"300 K": [0.21, 0.22, 0.3, null], "600 K": [0.23, 0.24, 0.31, null], "900 K": [0.26, 0.26, 0.32, null]}, "seebeck_mass_in_electron_masses": {"300 K": [0.2, 0.21, 0.25, null], "600 K": [0.21, 0.22, 0.27, null], "900 K": [0.23, 0.24, 0.31, null]}, "highest_power_factor_over_relaxation_time_1e10_W_per_m_K2_s": {"300 K": 2.6, "600 K": 11, "900 K": 22}, "doping_at_that_power_factor_per_cm3": {"300 K": 3e+20, "600 K": 3e+20, "900 K": 4e+20}, "seebeck_coefficient_at_that_power_factor_microvolt_per_K": {"300 K": -36, "600 K": -69, "900 K": -95}, "with_a_coefficient_of_at_least_100_microvolt_per_K": {"highest_power_factor_over_relaxation_time_1e10_W_per_m_K2_s": {"300 K": 1.8, "600 K": 5.0, "900 K": 18}, "doping_at_that_power_factor_per_cm3": {"300 K": 8e+18, "600 K": 3e+19, "900 K": 2e+20}, "seebeck_coefficient_at_that_power_factor_microvolt_per_K": {"300 K": -135, "600 K": -130, "900 K": -100}}, "gap_of_these_bands_eV": 0.81}, "ground_state": {"method": "r²SCAN", "program": "dft", "energy_above_hull_meV_per_atom": 10, "magnetic_order": "none"}, "notes_on_the_results": {"notes": ["The undoped crystal's own electrons and holes change the coefficient by 10 μV/K or more up to 10¹⁸ per cm³ at 900 K, and the second set's often at heavier doping and lower temperature too. Those values hang on the gap, and on giving electrons and holes the same relaxation time. r²SCAN usually makes a gap too narrow. HSE06 gives these bands a gap of 1.53 eV.", "The bands have a gap of 0.81 eV, against a gap of 0.81 eV without spin–orbit coupling.", "Within 0.3 eV of their bottom, the conduction bands have minima at Γ (one valley).", "The undoped values hang on the gap, and the coefficient above all on the assumption that electrons and holes have the same relaxation time. At 600 K they hold only for a perfect crystal, since a real one's defects can outnumber so few carriers. At 300 K the gap is too wide for the sums to give them.", "A null Seebeck coefficient at one doping is where the Fermi level would lie over 0.5 eV beyond the gap, which wasn't calculated.", "The highest power factor is sought among the dopings of 10¹⁷ to 10²¹ per cm³ that give the coefficient the carriers' own sign, and leave the Fermi level within 0.5 eV of the gap. At 300, 600 and 900 K it is still rising at one of those limits. At 300, 600 and 900 K its coefficient is under 100 μV/K in size, so the carriers' own conduction of heat would leave a poor thermoelectric.", "The remaining notes are on the crystal's structure and ground state.", "The crystal lies 10 meV per atom above another structure of this formula, one built by analogy with a form of Cu₂HgSiS₄, in space group Pmn2_1."]}, "run_times": {"this_property": ["r²SCAN+SOC single point with band energies, 3 runs (8 atoms, 147 k-points): from 15 s (bands at 27 k-points) to 26 s (bands at 107 k-points) on 16 vCPUs (AMD EPYC), summing to 56 s.", "r²SCAN+SOC single point with band energies (8 atoms, 147 k-points, bands at 3 k-points): 21 s on 4 vCPUs (AMD EPYC).", "BoltzTraP2, band interpolation and Boltzmann transport (8 atoms, 10 bands, 156 irreducible k-points): 8 s on 4 vCPUs (AMD EPYC).", "BoltzTraP2, band interpolation and search for valleys (8 atoms, 10 bands, 156 irreducible k-points): 8 s on 4 vCPUs (AMD EPYC).", "Together these used 17 vCPU-minutes."]}}